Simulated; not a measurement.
{"formula": "AlP", "space_group": "F-43m", "property": "sound speeds, the Debye temperature, and rough estimates of the thermal conductivity", "method": {"name": "Christoffel's equation for sound, starting from the crystal as relaxed in r²SCAN", "program": "VASP 6.6.1", "run_in": "r²SCAN", "by_quantity": ["Debye temperature, longitudinal speed of sound, transverse speed of sound: r²SCAN, from the elastic constants"], "in_general": "The elastic constants, from strained cells in the ground state's own method, give the speeds and the Debye temperature. Cahill's model gives the conductivity of a glass, and Slack's formula a rough one for the crystal, with no scattering calculated and the anharmonicity guessed from Poisson's ratio. In our test on 51 measured crystals, with r²SCAN's elastic constants, Slack's was typically off by a factor of 2.6, either way. The ground state's own program gives the stresses. Our own scripts fit the elastic constants to them, and apply the published formulas."}, "values": {"longitudinal_sound_speed_of_a_polycrystal_in_km/s": 8.25, "shear_sound_speed_of_a_polycrystal_in_km/s": 4.7, "Debye_mean_of_the_sound_speeds_in_km/s": 5.18, "highest_sound_speed_in_any_direction_in_km/s": 8.75, "lowest_sound_speed_in_any_direction_in_km/s": 3.88, "acoustic_impedance_of_a_polycrystal_in_MRayl": 19.3, "Debye_temperature_from_the_elastic_constants_in_K": 564, "least_lattice_thermal_conductivity_at_300_K_by_Cahill's_model_in_W/(m_K)": 1.06, "lattice_thermal_conductivity_at_300_K_by_Slack's_formula_in_W/(m_K)": 39.7}, "structure": {"cell": {"a": 5.476}, "sites": [["Al", "4a", 0, 0, 0], ["P", "4c", 0.25, 0.25, 0.25]], "relaxed_in": "r²SCAN", "starting_structure": "a measured one from the Crystallography Open Database"}, "notes_on_the_results": {"notes": ["Sound, from the elastic constants by VASP's r²SCAN: in a polycrystal 8.25 km/s lengthwise and 4.70 in shear, from a bulk modulus of 90.3 GPa, a shear modulus of 51.8 GPa and a density of 2.34 g/cm³. Its acoustic impedance is 19.3 MRayl.", "The three waves' speeds in km/s are 7.66, 5.34 and 5.34 along a. Over all directions they range from 3.88 to 8.75.", "Debye temperature: 564 K, from a mean speed of 5.18 km/s, which is over the single crystal's directions and weights the slowest waves most.", "Cahill's model gives 1.06 W/(m K) at 300 K for the conductivity that its lattice would have as a glass, which is roughly the least that it could have.", "Slack's formula gives 40 W/(m K) at 300 K, for 2 atoms in the primitive cell and a Grüneisen parameter of 1.55, which is only guessed from Poisson's ratio, 0.26. No scattering of phonons was calculated."]}, "run_times": {"this_calculation": ["The learned potential PET-OMat, finite-difference Hessian to precondition DFT's relaxation, 2 runs (2 atoms): 9 to 10 s each on 4 vCPUs (AMD EPYC).", "VASP, r²SCAN relaxation in a fixed cell for the elastic constants, 2 runs (2 atoms, 432 k-points, 2 steps): 50 to 65 s each on 4 vCPUs (Intel Xeon).", "Together these used 8.9 vCPU-minutes."]}}